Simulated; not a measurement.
{"formula": "MoO3", "space_group": "Pc", "property": "effective masses", "method": {"name": "r²SCAN without spin–orbit coupling or phonons, as the bare bands' conductivity masses, averaged over each edge's carriers at 300 K", "program": "The DFT code and BoltzTraP2 26.3.1", "known_error": "In our tests against HSE06 with spin–orbit coupling, r²SCAN's mean masses were 8% off for the electrons of 12 semiconductors and 13% off for the holes of nine, which were mostly too light."}, "notes": ["A carrier's mass is the harmonic mean over directions.", "The distance to the next band is the least at one k-point, among the states within 0.1 eV of the edge.", "Coordinates of k are in the reciprocal axes of the conventional cell.", "The remaining notes are on the crystal's structure and ground state.", "The gap in r²SCAN is typically 20 to 30% too narrow, by our tests."], "caution": "The crystal's structure or ground state is in some doubt; see the notes after the results.", "values": {"electron_mass_mₑ": 1.3, "electron_masses_by_direction_mₑ": {"normal to the ab plane": 0.97, "along b": 1.4, "along a": 1.8}, "electron_density_of_states_mass_mₑ": 3.0, "effective_density_of_conduction_states_at_300_K_per_cm3": 1.3e+20, "conduction_bottom_at": "near k = (0, 0, 0.33)", "distance_to_the_next_conduction_band_eV": 0.0, "hole_mass_mₑ": 2.8, "hole_masses_by_direction_mₑ": {"at 16° from the normal to the ab plane": 2.0, "along b": 3.1, "at 16° from a": 4.0}, "hole_density_of_states_mass_mₑ": 3.5, "effective_density_of_valence_states_at_300_K_per_cm3": 1.7e+20, "valence_top_at": "Γ", "distance_to_the_next_valence_band_eV": 0.0}, "structure": {"cell": {"a": 5.341, "b": 5.375, "c": 9.215, "beta": 124.83}, "sites": [["Mo", "2a", 0, 0.2418, 0], ["Mo", "2a", 0.4997, 0.2448, 0.4857], ["O", "2a", 0.2611, 0.4668, 0.4858], ["O", "2a", 0.3242, 0.0316, 0.9849], ["O", "2a", 0.3841, 0.2579, 0.264], ["O", "2a", 0.7641, 0.2426, 0.7688], ["O", "2a", 0.8202, 0.4669, 0.0487], ["O", "2a", 0.8862, 0.0355, 0.5488]], "relaxed_in": "r²SCAN", "starting_structure": "a calculated one from the Materials Project"}, "ground_state": {"method": "r²SCAN", "program": "dft", "energy_above_hull_meV_per_atom": 15, "magnetic_order": "none"}, "notes_on_the_results": {"notes": ["The interpolation failed our checks on a uniform k-mesh of 240 points, so these masses are from one of 640, with any finer points near the band edges.", "The remaining notes are on the crystal's structure and ground state.", "The crystal's relaxation began in space group P1 with 16 atoms in the primitive cell, and ended within 0.03 Å of the higher symmetry of space group Pc.", "The crystal lies 15 meV per atom above another structure of this formula, one from the Materials Project in space group P2_1/c."]}, "run_times": {"this_property": ["r²SCAN single point with band energies, 10 runs (16 atoms, 48 k-points): from 17 s (bands at 274 k-points) to 38 s (bands at 765 k-points) on 16 vCPUs, summing to 3.6 min.", "r²SCAN single point with band energies, 2 runs (16 atoms, 48 k-points, bands at 1 k-point): 11 to 13 s each on 4 vCPUs (AMD EPYC).", "BoltzTraP2, band interpolation and Boltzmann transport (16 atoms, 8 bands, 671 irreducible k-points): 10 s on 4 vCPUs (Intel Xeon).", "BoltzTraP2, band interpolation and Boltzmann transport (16 atoms, 8 bands, 1,839 irreducible k-points): 36 s on 32 vCPUs (Intel Xeon).", "Together these used 79 vCPU-minutes."]}}